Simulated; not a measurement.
{"formula": "RuPd2Pt", "space_group": "P4mm", "property": "plasma frequency and Fermi velocity", "method": {"name": "r²SCAN", "program": "The DFT code and BoltzTraP2 26.3.1", "known_error": "In our tests on 28 metals, its plasma frequencies missed the measured ones by 13% in the median and were mostly too high, most of all in the magnets Fe and FeSn, at 1.7 and 2.6 times the measured."}, "notes": ["BoltzTraP2 interpolated the bands from 767 irreducible k-points. The sums over the Fermi surface are at 300 K, without spin–orbit coupling. The plasma frequency is Drude's, unscreened. All electrons are taken to have one mean free path λ, which isn't calculated. Correlations that make electrons heavier are left out."], "structure": {"cell": {"a": 2.742, "c": 7.778}, "sites": [["Ru", "1a", 0, 0, 0], ["Pd", "1a", 0, 0, 0.5001], ["Pd", "1b", 0.5, 0.5, 0.76], ["Pt", "1b", 0.5, 0.5, 0.2379]], "relaxed_in": "r²SCAN", "starting_structure": "a calculated one from the Alexandria database"}, "values": {"plasma_frequency_eV": 5.85, "rms_fermi_velocity_1e5_m_per_s": 4.08, "resistivity_times_mean_free_path_1e-16_ohm_m2": 6.71, "lowest_plasma_frequency_eV": 4.93, "highest_plasma_frequency_eV": 6.26, "resistivity_times_mean_free_path_along_best_axis_1e-16_ohm_m2": 5.73, "resistivity_times_mean_free_path_along_worst_axis_1e-16_ohm_m2": 10.2}, "ground_state": {"method": "r²SCAN", "program": "dft", "energy_above_hull_meV_per_atom": 62, "magnetic_order": "none"}, "notes_on_the_results": {"notes": ["The plasma frequency is 6.26 eV in the ab plane and 4.93 along c, with a root mean square of 5.85. On their own k-mesh, these sums have 1.15 states per eV and atom at the Fermi level.", "The resistivity times λ is 5.73 × 10⁻¹⁶ Ω m² in the ab plane and 10.2 along c, with a harmonic mean of 6.71."]}, "run_times": {"this_property": ["r²SCAN single point with band energies, 5 runs (4 atoms, 726 k-points): from 13 s (bands at 126 k-points) to 28 s (bands at 315 k-points) on 4 vCPUs (Intel Xeon), summing to 1.9 min.", "BoltzTraP2, band interpolation and Boltzmann transport, 3 runs (4 atoms, 11 bands): from 10 s (126 irreducible k-points) to 21 s (767 irreducible k-points) on 4 vCPUs (Intel Xeon), summing to 50 s.", "Together these used 11 vCPU-minutes."]}}